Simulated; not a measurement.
{"formula": "Ni2PdZn8", "space_group": "Cmmm", "property": "optical response and colour of a metal", "method": {"name": "r²SCAN", "program": "dft", "known_error": "In our tests on 21 metals, its reflectance near 633 nm missed the measured one by 4 percentage points in the median, but by 19 to 28 in copper, TiN and AuAl₂, and in an earlier test by 38 in VN."}, "notes": ["The spectrum is that of independent particles, without local fields or spin–orbit coupling. The free electrons' damping isn't calculated, but taken as 0.1 eV. The transitions between bands are smeared by 0.1 eV, and their lifetimes, which would smooth peaks and dips, are left out.", "A reflectance is a flat surface's at normal incidence, and the colour is that of its mirror reflection in daylight. They and ε are means over polarisations. The film is free-standing and has that mean ε, and the sunlight is AM1.5G. The sphere is far smaller than the wavelength, and a value for a range is a mean over photon energy. The dip is the lowest clear local minimum from 390 to 750 nm, and its place is only rough.", "The lowest plasmon is taken as the first energy at which ε₁ rises through zero with an ε₂ under 2, or under 5 if that zero is sharp. The strongest peak of energy loss can lie far higher. Over 8 eV ε₁ often grazes zero, so the plasmon can be many eV wide, and another zero could have counted. Its energy hasn't been tested against measurement."], "values": {"unscreened_plasma_energy_of_free_electrons_eV": 6.42, "least_unscreened_plasma_energy_over_polarisations_eV": 6.11, "polarisation_of_plasmon_and_onset": "along c", "lowest_plasmon_eV": 13.57, "interband_onset_eV": null, "reflectance_percent": {"450 nm": 50, "550 nm": 52, "633 nm": 66, "650 nm": 68}, "permittivity_at_633_nm": {"ε1": -9.6, "ε2": 11}, "dip_in_reflectance": {"wavelength_nm": 480, "reflectance_percent": 48}, "interband_ε2": {"0.5 eV": 73, "0.75 eV": 42, "1 eV": 26, "1.25 eV": 19, "1.5 eV": 15, "2 eV": 11, "3 eV": 13, "5 eV": 6.5}, "plasmonic_quality_−ε1/ε2_at_633_nm": 0.84, "colour_CIELAB": {"L*": 79, "a*": 8, "b*": 5, "C*": 9}, "sunlight_absorbed_by_an_opaque_piece_percent": 30, "daylight_through_a_10_nm_film_percent": 36, "width_of_hyperbolic_range_eV": 0.0, "absorption_of_a_small_sphere_in_water_um2_per_um3": {"400 to 700 nm": 20, "700 to 1350 nm": 3.9}, "mean_interband_ε2_from_800_to_2500_nm": 31}, "structure": {"cell": {"a": 7.634, "b": 9.799, "c": 4.031}, "sites": [["Ni", "4i", 0, 0.1219, 0], ["Pd", "2c", 0.5, 0, 0.5], ["Zn", "4h", 0.1625, 0, 0.5], ["Zn", "4j", 0, 0.2441, 0.5], ["Zn", "8p", 0.1722, 0.3647, 0]], "relaxed_in": "r²SCAN", "starting_structure": "a calculated one from the Alexandria database"}, "ground_state": {"method": "r²SCAN", "program": "dft", "energy_above_hull_meV_per_atom": 69, "magnetic_order": "none"}, "notes_on_the_results": {"notes": ["The free electrons' plasma energy is 6.42 eV (6.3 along a, 6.1 along b and 6.8 along c). The plasmon is given for light polarised along c, where the crystal conducts best. With the transitions between bands, the lowest plasmon lies at 13.57 eV, where that polarisation's ε₁ rises through zero and ε₂, with the free electrons' part, is 1.1.", "Up to 8 eV, the mean ε₂ of the transitions between bands has a local peak of 13 at 3.0 eV. For light polarised along c, the ε₂ of the transitions between bands is already over 1 at 0.3 eV, the lowest energy that is looked at, so no onset is given. A clear window, in which it stays under 1 just above the plasmon, is looked for only where the plasmon lies under 5 eV.", "At 633 nm, depending on the polarisation, it reflects 60% along a, 68% along b and 70% along c, a contrast of 10 points.", "The absorption of a small sphere of it in water has no strong, clear peak between 0.5 and 5 eV, but rises to 82 μm² per μm³ by 5 eV. The sphere's plasmon needs ε₁ near −3.5 and a small ε₂.", "From 2.33 eV to 2.69 eV, ε₁ is negative for one polarisation and positive for another. But to count as hyperbolic it has to be larger in size than ε₂ in both, and no such range is 0.05 eV wide. Within that stretch it comes nearest at 2.56 eV, where ε is 0.72 + 13i along a, −2.5 + 12i along b and −2.5 + 12i along c."]}, "run_times": {"this_property": ["r²SCAN single point with independent-particle optics (11 atoms, 384 k-points, 192-point k-mesh for the optics, 141 bands, k·p interpolation between the k-points): 2.0 min on 4 vCPUs (Intel Xeon)."]}}